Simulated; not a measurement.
{"formula": "Ba3AgAu2", "space_group": "Cmmm", "property": "electric field gradients and quadrupole couplings", "method": {"name": "r²SCAN", "program": "dft", "known_error": "These runs use's own PAW data, which differ from the ground state's."}, "notes": ["The gradients are for atoms at rest. Vzz is the tensor's principal value of largest size. A coupling is the size of eQVzz/h, for the isotope's tabulated quadrupole moment Q (Stone, IAEA, INDC(NDS)-0833, 2021). A site's number counts its element's sites in the structure's order.", "Spin–orbit coupling is left out, which can move the gradients at and beside Au. In our tests it moved some heavy elements' by next to nothing, and Bi's in Bi₂Se₃ by over half."], "caution": "Some of these results are doubtful; see the notes after them.", "structure": {"cell": {"a": 5.675, "b": 17.011, "c": 4.011}, "sites": [["Ba", "2a", 0, 0, 0], ["Ba", "4i", 0, 0.3284, 0], ["Ag", "2c", 0.5, 0, 0.5], ["Au", "4j", 0, 0.1626, 0.5]], "relaxed_in": "r²SCAN", "starting_structure": "a calculated one from the Alexandria database"}, "values": {"sites": {"Ba1": {"Vzz_1e21_V_per_m2": -1.8, "asymmetry": 0.38, "isotope": "137Ba", "quadrupole_coupling_size_MHz": 10.3, "highest_NQR_line_MHz": 5.27}, "Ba2": {"Vzz_1e21_V_per_m2": 0.77, "asymmetry": 0.6, "isotope": "137Ba", "quadrupole_coupling_size_MHz": 4.37, "highest_NQR_line_MHz": 2.31}, "Ag": {"Vzz_1e21_V_per_m2": 1.6, "asymmetry": 0.37}, "Au": {"Vzz_1e21_V_per_m2": -2.52, "asymmetry": 0.4, "Vzz_axis": "along a", "isotope": "197Au", "quadrupole_coupling_size_MHz": 33.3, "highest_NQR_line_MHz": 17.1}}}, "ground_state": {"method": "r²SCAN", "program": "dft", "energy_above_hull_meV_per_atom": 33, "magnetic_order": "none"}, "notes_on_the_results": {"notes": ["By Löwdin's projections in the DFT code, Au's d orbitals hold 9.72 electrons, and dxy + dx²−y² − (dxz + dyz)/2 − dz² is 0.00, with z along the axis of Vzz. These counts move charge from anions to cations, so they compare only between sites with like neighbours, and to about 0.03 electron. A positive imbalance makes Vzz more positive, but uneven p orbitals, which aren't counted, often outweigh it.", "The gradient at Au is less sure than the known error says. Those of linear gold(I) were 11 to 38% too small, and those of square-planar gold(III) up to 1.9 mm/s off, most of all where the measured one is near zero.", "At Ba1, Ba2 and Ag, a coarser mesh of k-points may change the gradient by up to a quarter, or by 0.04 × 10²¹ V/m² where it is small."]}, "run_times": {"this_property": ["r²SCAN single point with electric field gradients (6 atoms, 2,112 k-points): 1.7 min on 4 vCPUs (Intel Xeon).", "r²SCAN single point with electric field gradients on a coarser k-mesh as a check (6 atoms, 972 k-points): 27 s on 4 vCPUs (Intel Xeon).", "r²SCAN single point (6 atoms, 432 k-points): 25 s on 4 vCPUs (AMD EPYC).", "Together these used 10 vCPU-minutes."]}}